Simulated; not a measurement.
{"material": "amorphous Al₅₄Si₄₆ oxynitride with 14% N", "family": "amorphous high-κ oxides", "design": {"base": "Al", "second": "Si", "second_percent": 46, "third": null, "third_percent": 0, "fourth": null, "fourth_percent": 0, "nitrogen": 14}, "nominal_atomic_percent": {"Al": 20.64, "N": 8.65, "O": 53.14, "Si": 17.58}, "method": "The learned potential PET-MAD-S 1.6 cooled 6 melts of about 100 atoms (starting temperature 3800 to 4200 K) at 83 to 92 K/ps, with its pressure corrected to DFT's, to 45% of their starting temperature, and then to 300 K in a few ps. r²SCAN+rVV10 then relaxed each glass's atoms and volume at 0 K. Springs kept the hot anions from pairing. So fast a quench leaves more disorder than a real glass has, and the composition may really crystallise or unmix. VASP then calculated the cells in r²SCAN+rVV10 at one k-point, without spin. A cell counts as relaxed if no force is over 0.15 eV/Å. A learned potential proposes how the ions follow a strain or a field, and directions in which it slides are pinned. That can leave one cell's modulus a fifth too high. The moduli are Voigt's averages, an upper bound. Neighbours are counted within 1.32 times the cation's usual distance to its three nearest anions, and their means are over the cations. The mean bond length averages each kind of bond's median. The formation energy is from the elements' crystals and molecules, whose runs had their own cutoff and k-meshes, with no correction. The electrons' responses are plain r²SCAN's. The spectrum is of independent electrons on a finer mesh, with the empty bands raised by HSE06's shift. Tauc's line is fitted where α is 30,000 to 200,000 per cm, and no gap is given where it ends well below the cells' lowest transitions. The index is at 633 nm, from ε∞ in a finite field, with that spectrum's dispersion.", "check_against_measurements": {"summary": "Against measurements on dense films and bulk glasses of oxides and oxynitrides, this method's mean error, and its root-mean-square error in a change, were: density 1% low and 5% (45 cases); Young's modulus 18% low and 21% (29 cases); index 1% high and 3% (34 cases); dielectric constant κ 3% low and 37% (76 cases); Tauc gap 13% low and 23% (31 cases, and 1 with no value). Over amorphous materials of all sorts, they were 1% high and 2% for 50 bond lengths, and 1% high and 13% for 53 coordination numbers. No formation energy or thermal conductivity was compared.", "properties": {"density": {"bar": "met", "least_change_taken_as_resolved": "12%"}, "Young's modulus": {"bar": "missed, with an error in a change of 21% (23% among films), against a bar of 11% and 64% for predicting no change", "least_change_taken_as_resolved": "26%"}, "refractive index": {"bar": "missed, with an error in a change of 4.1% among films, against a bar of 3.5% and 19% for predicting no change", "least_change_taken_as_resolved": "7%"}, "dielectric constant κ": {"bar": "missed, with an error in a change of 37% (45% among films), against a bar of 15% and 90% for predicting no change", "least_change_taken_as_resolved": "57%"}, "Tauc gap": {"bar": "missed, with an error in a change of 23%, against a bar of 9% and 39% for predicting no change", "least_change_taken_as_resolved": "26%"}, "mean bond length": {"bar": "missed, with an error in a change of 2.7% among films, against a bar of 2% and 22% for predicting no change", "least_change_taken_as_resolved": "4%"}, "mean coordination number": {"bar": "missed, with an error in a change of 13% (15% among films), against a bar of 10% and 69% for predicting no change", "least_change_taken_as_resolved": "17%"}}}, "density_g_per_cm3": {"mean": 2.769, "standard_error": 0.052, "cells": 6}, "youngs_modulus_gpa": {"mean": 116.512, "standard_error": 4.887, "cells": 6}, "refractive_index": {"mean": 1.645, "standard_error": 0.017, "cells": 4}, "static_dielectric_constant": {"mean": 6.588, "standard_error": 0.467, "cells": 4}, "tauc_gap_ev": {"mean": 5.683, "standard_error": 0.07, "cells": 4}, "mean_coordination": {"mean": 4.174, "standard_error": 0.033, "cells": 6}, "mean_bond_length_angstrom": {"mean": 1.741, "standard_error": 0.002, "cells": 6}, "formation_energy_ev_per_atom": {"mean": -2.754, "standard_error": 0.007, "cells": 6}, "reuss_lower_bound_on_youngs_modulus_gpa": 101.185, "neighbours": {"Al": {"N": {"number": 0.677, "median_distance_angstrom": 1.875}, "O": {"number": 3.653, "median_distance_angstrom": 1.807}}, "N": {"Al": {"number": 1.615, "median_distance_angstrom": 1.875}, "Si": {"number": 1.673, "median_distance_angstrom": 1.705}}, "O": {"Al": {"number": 1.416, "median_distance_angstrom": 1.807}, "Si": {"number": 1.05, "median_distance_angstrom": 1.628}}, "Si": {"N": {"number": 0.821, "median_distance_angstrom": 1.705}, "O": {"number": 3.17, "median_distance_angstrom": 1.628}}}, "spectrum": {"note": "Near and below the gap it includes the defect states that so fast a quench leaves.", "photon_energy_ev": [4.7, 5.2, 5.7, 6.2, 6.7, 7.2, 7.7, 8.2, 8.7], "epsilon_2": [0.001, 0.009, 0.034, 0.085, 0.196, 0.374, 0.59, 0.831, 1.13]}, "notes_on_the_results": {"remarks": ["HSE06's highest filled and lowest empty levels at Γ, which may be a defect's, lie 4.54, 4.52, 4.50, 4.90 eV apart in the cells. It puts the six levels on each side of the gap 1.02 eV further apart, on average, than r²SCAN does.", "Tauc's line is fitted to the cells' mean r²SCAN spectrum of independent electrons, raised by that much, where α is 30,000 to 200,000 cm⁻¹. α first reaches 10,000 cm⁻¹ at 6.00 eV and 100,000 cm⁻¹ at 7.50 eV.", "The cells' own indices are 1.659, 1.683, 1.629, 1.607, and those cells' mean density is 2.758 g/cm³."]}, "run_times": ["melt and quench on the learned potential PET-MAD-S 1.6 (with VASP's single points, to correct its pressure), 6 runs (97 to 102 atoms): 3,414 to 7,618 s each on 4 vCPUs (AMD EPYC, Intel Xeon).", "r²SCAN+rVV10 relaxation in VASP, 6 runs (97 to 102 atoms): 201 to 536 s each on 16 vCPUs (AMD EPYC, Intel Xeon).", "r²SCAN response to a field in VASP, 4 runs (97 to 102 atoms): 532 to 1,075 s each on 16 vCPUs (AMD EPYC, Intel Xeon).", "r²SCAN+rVV10 force constants in VASP, 4 runs (97 to 102 atoms): 427 to 621 s each on 16 vCPUs (AMD EPYC, Intel Xeon).", "r²SCAN+rVV10 elastic constants in VASP, 6 runs (97 to 102 atoms): 605 to 947 s each on 16 vCPUs (AMD EPYC, Intel Xeon).", "HSE06 levels in VASP, 4 runs (97 to 102 atoms): 84 to 169 s each on 16 vCPUs (AMD EPYC).", "r²SCAN optical spectrum in VASP, 4 runs (97 to 102 atoms): 330 to 715 s each on 16 vCPUs (AMD EPYC, Intel Xeon)."]}